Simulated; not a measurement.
{"formula": "V2O4F", "space_group": "Cc", "property": "altermagnetism and spin splitting", "method": {"name": "r²SCAN+U (U = 1 eV on V)", "program": "dft", "known_error": "Its classing of a given order agreed with a second analysis for all 137 antiferromagnets in our tests, so it is as sure as the calculated order and structure."}, "notes": ["These values belong to the calculated collinear order, which may well not be the real one, and another order would have others.", "The remaining notes are on the crystal's structure and ground state.", "r²SCAN+U can choose the wrong magnetic order, or give one to a crystal that really has none.", "A U can give moments to a compound with one d electron that really has none, as it does the metal SrVO₃, and VO₂, whose ions really pair."], "structure": {"cell": {"a": 6.966, "b": 8.7, "c": 7.202, "beta": 114.46}, "sites": [["V", "4a", 0, 0.0245, 0], ["V", "4a", 0.004, 0.3373, 0.728], ["O", "4a", 0.0051, 0.0544, 0.2252], ["O", "4a", 0.2085, 0.4473, 0.8687], ["O", "4a", 0.3005, 0.0581, 0.0699], ["O", "4a", 0.4285, 0.2789, 0.3713], ["F", "4a", 0.0853, 0.2072, 0.5765]], "relaxed_in": "r²SCAN+U (U = 1 eV on V)", "starting_structure": "a calculated one from the Alexandria database"}, "values": {"is_altermagnet": false, "largest_spin_moment_within_a_sphere_μB": 0.7, "best_other_order_less_best_altermagnet_meV_per_magnetic_atom": -1.0}, "ground_state": {"method": "r²SCAN+U", "program": "dft", "energy_above_hull_meV_per_atom": 61, "magnetic_order": "antiferromagnetic"}, "notes_on_the_results": {"notes": ["In the calculated order, spins are parallel out to 3.63 Å, and opposed in half of the V1–V1 pairs at 5.49 Å and in half at 5.57 Å. An element's sites are numbered as they come in the structure. The real crystal's pattern can be another.", "It isn't an altermagnet, since a translation takes one spin's atoms to the other's, which makes the two spins' bands the same at every k-point. Of the orders that were searched, the best altermagnet lies 1 meV per magnetic atom higher. That compares the best order of each sort on the structure and k-points of the search's rougher runs, and so leaves out what each gains by relaxing."]}}